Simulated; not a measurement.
{"formula": "Sc2Zn3In", "space_group": "Fmmm", "property": "relaxed structure and formation energy", "method": {"name": "r²SCAN", "program": "dft", "known_error": "On alloys and other crystals with few anions or none in our tests, it missed measured formation enthalpies by 0.05 eV per atom and volumes by 1.5% on average. Its competing phases and elements may have used any of our builds. Put on one zero, their energies agreed within 0.13 meV per atom in nine of ten, but about one magnetic run in fifty ended in another state."}, "notes": ["A learned potential took the relaxation's first steps, and DFT finished it. No distortion of lower symmetry was looked for, except any that an order of spins or orbitals brings, so the crystal may be unstable against one.", "The hull is built from a list of measured and predicted phases of these elements, in the same method. Most of those were relaxed by a learned potential and then loosely by DFT, which in a few left the potential's cell as it was.", "In our tests the cohesive energies of 22 transition metals missed by 0.4 eV per atom on average, and a compound carries its elements' errors in proportion.", "The states at the Fermi level are averaged over about 0.1 eV.", "A label such as Sc1 counts that element's sites, in the structure's order.", "The formation energy is relative to hcp Sc (ferromagnetic in r²SCAN, unlike the real metal; the moments lower that metal by about 40 meV per Sc atom), hcp Zn and tetragonal In.", "Our list of phases has no other structure of this formula, so none was compared."], "caution": "Some of these results are doubtful; see the notes after them.", "structure": {"cell": {"a": 6.476, "b": 8.898, "c": 15.395}, "sites": [["Sc", "8f", 0.25, 0.25, 0.25], ["Sc", "8g", 0.245, 0, 0], ["Zn", "8i", 0, 0, 0.1616], ["Zn", "16m", 0, 0.2425, 0.0804], ["In", "8i", 0, 0, 0.3343]], "relaxed_in": "r²SCAN", "before_relaxation": {"source": "a calculated one from the Alexandria database", "space_group": "Fmmm", "cell": {"a": 6.481, "b": 8.996, "c": 15.564}, "sites": [["Sc", "8f", 0.25, 0.25, 0.25], ["Sc", "8g", 0.2452, 0, 0], ["Zn", "8i", 0, 0, 0.1618], ["Zn", "16m", 0, 0.2425, 0.0805], ["In", "8i", 0, 0, 0.3341]]}}, "values": {"formation_energy_eV_per_atom": -0.419, "energy_above_hull_meV_per_atom": 24, "cohesive_energy_eV_per_atom": 2.9, "band_gap_eV": 0.0, "states_at_fermi_level_per_eV_per_atom": 0.5, "unenhanced_sommerfeld_coefficient_mJ_per_K2_per_mol_of_atoms": 1.17, "density_g_per_cm3": 6.0, "volume_Å3_per_atom": 18.48, "magnetic_order": "ferromagnetic", "kind_of_order_is_decided_in_this_method": true, "net_moment_μB_per_formula_unit": 0.72, "dimensions_of_bonding": 3, "is_polar": false, "nearest_neighbours_Å": {"Zn–Zn": 2.47, "Zn–In": 2.64, "Sc–Zn": 2.95, "Sc–In": 3.04}, "neighbours": {"Sc1": "4 In at 3.04 Å, 8 Zn at 3.07 Å and 2 Sc at 3.24 Å", "Sc2": "10 Zn (6 at 2.95 and 4 at 3.08 Å), 2 In at 3.04 Å and 2 Sc at 3.17 and 3.30 Å", "Zn1": "2 Zn at 2.49 Å, 3 In (1 at 2.66 and 2 at 3.24 Å) and 6 Sc (2 at 2.95 and 4 at 3.07 Å)", "Zn2": "2 Zn at 2.47 and 2.49 Å, 1 In at 2.64 Å and 6 Sc (2 at 2.95, 2 at 3.07 and 2 at 3.08 Å)", "In": "5 Zn (2 at 2.64, 1 at 2.66 and 2 at 3.24 Å) and 6 Sc at 3.04 Å"}, "lowest_mixture_of_other_formulas": [{"formula": "ScZn2", "space_group": "P6/mmm", "share_of_atoms": 0.5, "formation_energy_eV_per_atom": -0.407, "structure_is_by_analogy": true}, {"formula": "ScZnIn", "space_group": "P6_3mc", "share_of_atoms": 0.5, "formation_energy_eV_per_atom": -0.479, "structure_is_from": "OQMD"}], "energy_above_that_mixture_meV_per_atom": 24}, "notes_on_the_results": {"notes": ["DFT often gives a metal weak moments that the real one lacks, so this one's may not be real."]}, "run_times": {"relaxation_and_ground_state": ["The learned potential PET-MAD, first guess at the structure, which DFT may not use (12 atoms): 13 s on 4 vCPUs (Intel Xeon).", "r²SCAN single point, 2 runs (12 atoms): 15 s (189 k-points, light settings) and 18 s (48 k-points, spin-polarised) on 4 vCPUs (AMD EPYC).", "r²SCAN single point, 22 runs (spin-polarised): from 7 s (12 atoms, 192 k-points, light settings) to 2.0 min (24 atoms, 192 k-points) on 16 vCPUs (AMD EPYC), summing to 8.9 min.", "r²SCAN relaxation, 2 runs (spin-polarised, 4 steps): 21 s (12 atoms, 189 k-points) and 79 s (24 atoms, 192 k-points) on 16 vCPUs (AMD EPYC).", "r²SCAN single point with band energies (12 atoms, 384 k-points, bands at 183 k-points, spin-polarised): 39 s on 16 vCPUs (AMD EPYC).", "Together these used 3.0 vCPU-hours."]}}